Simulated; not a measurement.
{"formula": "LaAg2BiO2S2", "space_group": "P4mm", "property": "Pockels effect", "method": {"name": "r²SCAN perturbation theory for χ⁽²⁾, the Raman tensors, the Born charges and the vibrations at Γ, in a clamped cell at 0 K and at low optical frequency", "program": "The DFT code, with our own scripts for combining those by Veithen, Gonze and Ghosez's formula", "known_error": "In our tests on three crystals whose gaps in r²SCAN are under 1.5 eV, CdSe's r was 0.9 times the measured one, GaAs's 1.4 times, and CuCl's had the wrong sign."}, "notes": ["r is in Voigt's notation, with x, y and z along a, b and c. Symmetry gives the entries that aren't listed, and all change sign in the inverted crystal.", "Each largest value is over all polarisations of the light and directions of the field. The field's sense, which isn't given, is the one that makes r positive, and its parts' signs follow that.", "A field E changes the refractive index n by −n³rE/2.", "Where a cation has a lone pair, as Pb, Bi and Sn can, r²SCAN can greatly overstate the polar distortion, as it did in PbTiO₃ and Sn₂P₂S₆.", "The tests that give the known error had no compound of Bi.", "The values leave out spin–orbit coupling.", "The remaining notes are on the crystal's structure and ground state.", "r²SCAN puts Cu's and Ag's filled d levels too high, so such a compound's gap is typically 0.6 to 1.1 eV too narrow, and can close.", "With spin–orbit coupling a gap in r²SCAN is usually too narrow, so it needn't be nearer the real one than the gap without."], "values": {"largest_r_pm_per_V": 54.1, "largest_n3r_pm_per_V": 1159, "largest_n3r_over_the_permittivity_along_the_field_pm_per_V": 13.6, "of_the_largest_r": {"light_polarised": "at θ = 45° from z, at any φ", "field": "at θ = 88° from z and at the light's φ", "electrons_part_pm_per_V": 3.65, "ions_part_pm_per_V": 50.5, "clamped_permittivity_along_the_field": 126.0, "vibrations_that_give_most": [{"frequency_cm-1": 49, "part_pm_per_V": 40.5, "kinetic_energy": "39% on S, 27% on Bi and 20% on La"}, {"frequency_cm-1": 26, "part_pm_per_V": 5.87, "kinetic_energy": "59% on Ag and 33% on Bi"}]}, "of_the_largest_n3r_over_the_permittivity": {"light_polarised": "at θ = 51° from z, at any φ", "field": "at θ = 23° from z and at the light's φ", "refractive_index": 2.787, "r_pm_per_V": 22.8, "electrons_part_pm_per_V": 2.93, "ions_part_pm_per_V": 19.8, "clamped_permittivity_along_the_field": 36.1, "vibrations_that_give_most": [{"frequency_cm-1": 49, "part_pm_per_V": 15.4, "kinetic_energy": "39% on S, 27% on Bi and 20% on La"}, {"frequency_cm-1": 26, "part_pm_per_V": 2.24, "kinetic_energy": "59% on Ag and 33% on Bi"}]}, "r_pm_per_V": {"r51": -54.1, "r13": -4.8, "r33": 1.5}, "electrons_parts_pm_per_V": {"r51": -3.62, "r13": -3.3, "r33": 0.77}, "ions_parts_pm_per_V": {"r51": -50.5, "r13": -1.5, "r33": 0.73}, "refractive_indices_for_light_polarised": {"across c": 2.839, "along c": 2.713}}, "structure": {"cell": {"a": 4.009, "c": 9.15}, "sites": [["Ag", "2c", 0.5, 0, 0], ["La", "1a", 0, 0, 0.3606], ["Bi", "1b", 0.5, 0.5, 0.6311], ["O", "2c", 0.5, 0, 0.5055], ["S", "1a", 0, 0, 0.8138], ["S", "1b", 0.5, 0.5, 0.2036]], "relaxed_in": "r²SCAN", "starting_structure": "a calculated one from the Open Quantum Materials Database"}, "ground_state": {"method": "r²SCAN", "program": "dft", "energy_above_hull_meV_per_atom": 48, "magnetic_order": "none"}, "notes_on_the_results": {"notes": ["The electrons' response keeps r²SCAN's own gap, which is about 1.1 eV on its k-mesh, though a mesh can miss the band edges. The cell is clamped, as above its acoustic resonances, so the part that a piezoelectric strain adds is left out.", "An assumed error of 0.06 eV/Å² in the force constants could change the largest r by about 6.49 pm/V.", "The product n³r is largest for about the same light and field as r.", "An assumed error of 0.06 eV/Å² in the force constants could change the r in the largest n³r over the permittivity by about 2.50 pm/V."]}, "run_times": {"this_property": ["r²SCAN DFPT Raman tensors and χ⁽²⁾ with their ground state (8 atoms, 108 k-points, 864-point k-mesh for the density and further k-points of its own for the field's response): 11 min on 16 vCPUs (Intel Xeon).", "r²SCAN DFPT Γ-point phonons, permittivity and Born charges with their ground state (8 atoms, 144 k-points, further k-points of its own for the field's response): 69 s on 16 vCPUs (Intel Xeon).", "r²SCAN DFPT Γ-point phonons with their ground state (8 atoms, 576 k-points): 70 s on 16 vCPUs (Intel Xeon).", "Together these used 3.4 vCPU-hours."]}}